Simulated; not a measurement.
{"formula": "C15H12Ag2N4O6S", "space_group": "P-1", "property": "refractive index and optical absorption", "method": {"name": "r²SCAN+rVV10 by independent particles, moved to HSE06's gap, without excitons, local fields, phonons or spin–orbit coupling", "program": "dft", "known_error": "In our tests on 54 crystals with direct gaps over 1.2 eV, it missed the refractive index measured below the gap by 3% on average, while Abbe numbers were about a quarter too high, and absorption near the edge was often only half the measured."}, "notes": ["Local fields would lower the index and the absorption most for light polarised perpendicular to its layers. In our tests on four layered semiconductors, that index less the one within the layers was 0.2 to 0.6 too high, so a large birefringence may be half the real one, and a small one many times too small or of the wrong sign.", "The onsets share the error of HSE06's gap. In our tests on 80 compounds of Cu or Ag, HSE06 missed the measured gap by 0.35 eV on average, and was usually too narrow.", "The remaining notes are on the crystal's structure and ground state.", "r²SCAN+rVV10 puts Cu's and Ag's filled d levels too high, so such a compound's gap is typically 0.6 to 1.1 eV too narrow, and can close."], "values": {"refractive_index_at_long_wavelengths": 1.85, "electronic_permittivity": 3.43, "refractive_index_at_589_nm": 1.91, "refractive_index_at_589_nm_by_polarisation": {"at 29° from a": 1.65, "at 14° from c": 2.01, "at 28° from b": 2.04}, "birefringence_at_long_wavelengths": 0.345, "birefringence_at_589_nm": 0.39, "abbe_number": 21, "onset_of_direct_absorption_at_1_per_μm_eV": 3.54, "onset_above_band_gap_eV": 0.07, "onset_of_direct_absorption_at_10_per_μm_eV": 4.23, "direct_absorption_at_589_nm_per_μm": 0, "efficiency_of_an_ideal_solar_cell_0.5_μm_thick_by_direct_absorption_percent": 0.5}, "structure": {"cell": {"a": 8.306, "b": 10.251, "c": 10.744, "alpha": 105.5, "beta": 102.71, "gamma": 97.89}, "sites": [["Ag", "2i", 0.0843, 0.4188, 0.0813], ["Ag", "2i", 0.223, 0.9606, 0.0517], ["C", "2i", 0.1412, 0.1532, 0.6967], ["C", "2i", 0.1444, 0.2188, 0.8302], ["C", "2i", 0.1639, 0.6205, 0.3844], ["C", "2i", 0.2088, 0.2305, 0.6274], ["C", "2i", 0.2209, 0.7339, 0.2367], ["C", "2i", 0.2249, 0.7413, 0.4917], ["C", "2i", 0.2898, 0.8583, 0.3379], ["C", "2i", 0.2916, 0.8612, 0.4682], ["C", "2i", 0.2808, 0.4304, 0.8293], ["C", "2i", 0.2841, 0.3716, 0.6935], ["C", "2i", 0.3659, 0.4526, 0.6288], ["C", "2i", 0.3656, 0.5706, 0.8977], ["C", "2i", 0.3794, 0.6379, 0.0416], ["C", "2i", 0.4482, 0.6444, 0.8315], ["C", "2i", 0.448, 0.5868, 0.6974], ["O", "2i", 0.1079, 0.3128, 0.2821], ["O", "2i", 0.1256, 0.1638, 0.1022], ["O", "2i", 0.1477, 0.1087, 0.2865], ["O", "2i", 0.2407, 0.87, 0.8035], ["O", "2i", 0.3977, 0.0685, 0.9302], ["O", "2i", 0.483, 0.9401, 0.7713], ["N", "2i", 0.1266, 0.1954, 0.2265], ["N", "2i", 0.1624, 0.6159, 0.2583], ["N", "2i", 0.2072, 0.3517, 0.8947], ["N", "2i", 0.3734, 0.9592, 0.834], ["H", "2i", 0.0841, 0.044, 0.6526], ["H", "2i", 0.0914, 0.1582, 0.8859], ["H", "2i", 0.1142, 0.5236, 0.3981], ["H", "2i", 0.2065, 0.1865, 0.5229], ["H", "2i", 0.2206, 0.7416, 0.5918], ["H", "2i", 0.3384, 0.9494, 0.3142], ["H", "2i", 0.3441, 0.956, 0.5507], ["H", "2i", 0.3619, 0.4054, 0.5246], ["H", "2i", 0.3752, 0.5636, 0.0975], ["H", "2i", 0.492, 0.72, 0.0875], ["H", "2i", 0.5122, 0.6504, 0.6498], ["H", "2i", 0.5167, 0.7492, 0.8854], ["S", "2i", 0.2024, 0.7246, 0.0658]], "relaxed_in": "r²SCAN+rVV10", "starting_structure": "a measured one from the Crystallography Open Database"}, "ground_state": {"method": "r²SCAN+rVV10", "program": "dft", "energy_above_hull_meV_per_atom": 445, "magnetic_order": "none"}, "notes_on_the_results": {"notes": ["Every transition is moved up by 1.16 eV, which makes the least direct gap 3.51 eV, as in HSE06. The band gap in HSE06 is 3.47 eV, and without phonons nothing is absorbed between the two.", "The transition across r²SCAN+rVV10's least direct gap, at Γ, is weak: its Kane energy 2|p|²/m is 0.04 eV, as a mean over polarisations. The first transition at that point whose mean Kane energy is 1 eV or more lies 1.44 eV higher.", "Some polarisation reaches 1 per μm at 3.51 eV, and at 4.21 eV all of them do, a spread of 0.70 eV. The first polarisation lies at 43° from a and the last at 43° from b, 84° apart. In between, the strongest absorption falls back to 0.21 per μm, at 3.90 eV.", "Up to 11 eV, the mean ε₂, smoothed by 0.1 eV, has peaks of 2.8 at 5.1 eV and 3.7 at 6.0 eV.", "The remaining notes are on the crystal's structure and ground state.", "Its volume ends 6% smaller than in the measured structure from which it began. The calculation leaves out thermal and zero-point expansion."]}, "run_times": {"this_property": ["HSE06 single point with band energies (80 atoms, 12 k-points, bands at 6 k-points): 55 s on 32 vCPUs (AMD EPYC).", "r²SCAN+rVV10 single point with independent-particle optics (80 atoms, 36 k-points, 371 bands, k·p interpolation between the k-points): 88 s on 16 vCPUs (AMD EPYC).", "r²SCAN+rVV10 single point with independent-particle optics (80 atoms, 36 k-points, 1 k-point for the optics, 105 empty bands): 77 s on 16 vCPUs (AMD EPYC).", "Together these used 73 vCPU-minutes."]}}